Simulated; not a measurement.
{"formula": "NiCu4Au3", "space_group": "I4/mmm", "property": "plasma frequency and Fermi velocity", "method": {"name": "r²SCAN", "program": "The DFT code and BoltzTraP2 26.3.1", "known_error": "In our tests on 28 metals, its plasma frequencies missed the measured ones by 13% in the median and were mostly too high, most of all in the magnets Fe and FeSn, at 1.7 and 2.6 times the measured."}, "notes": ["BoltzTraP2 interpolated the bands from 1183 irreducible k-points. The sums over the Fermi surface are at 300 K, without spin–orbit coupling. The plasma frequency is Drude's, unscreened. All electrons are taken to have one mean free path λ, which isn't calculated. Correlations that make electrons heavier are left out."], "values": {"plasma_frequency_eV": 6.36, "rms_fermi_velocity_1e5_m_per_s": 8.42, "resistivity_times_mean_free_path_1e-16_ohm_m2": 10.4, "lowest_plasma_frequency_eV": 6.21, "highest_plasma_frequency_eV": 6.66, "resistivity_times_mean_free_path_along_best_axis_1e-16_ohm_m2": 9.66, "resistivity_times_mean_free_path_along_worst_axis_1e-16_ohm_m2": 10.9}, "structure": {"cell": {"a": 3.888, "c": 14.442}, "sites": [["Ni", "2a", 0, 0, 0], ["Cu", "8g", 0, 0.5, 0.1188], ["Au", "2b", 0, 0, 0.5], ["Au", "4e", 0, 0, 0.2484]], "relaxed_in": "r²SCAN", "starting_structure": "a calculated one from the Alexandria database"}, "ground_state": {"method": "r²SCAN", "program": "dft", "energy_above_hull_meV_per_atom": 39, "magnetic_order": "none"}, "notes_on_the_results": {"notes": ["The plasma frequency is 6.21 eV in the ab plane and 6.66 along c, with a root mean square of 6.36. On their own k-mesh, these sums have 0.30 states per eV and atom at the Fermi level.", "The resistivity times λ is 10.9 × 10⁻¹⁶ Ω m² in the ab plane and 9.66 along c, with a harmonic mean of 10.4."]}, "run_times": {"this_property": ["r²SCAN single point with band energies, 2 runs (8 atoms, 400 k-points): 18 s (bands at 87 k-points) and 23 s (bands at 180 k-points) on 4 vCPUs (AMD EPYC).", "r²SCAN single point with band energies, 5 runs (8 atoms, 400 k-points): from 10 s (bands at 320 k-points) to 21 s (bands at 525 k-points) on 16 vCPUs, summing to 80 s.", "BoltzTraP2, band interpolation and Boltzmann transport, 4 runs (8 atoms, 6 bands): from 15 s (87 irreducible k-points) to 20 s (1,183 irreducible k-points) on 4 vCPUs (Intel Xeon), summing to 67 s.", "Together these used 29 vCPU-minutes."]}}